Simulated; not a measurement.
{"film": "amorphous In–Si oxide (In:Si = 14:1)", "defect": "an oxygen vacancy", "series": "Oxygen vacancies in amorphous In–Si oxide (In:Si = 14:1), from site to site", "method": "Plane-wave PAW DFT in our DFT code, at the one k-point (¼, ¼, ¼) and at the film's own fixed lattice. r²SCAN found the structures, with the middle of a smooth cutoff at 330 eV in the searches and then at 540 eV. HSE06, DD-PBE0 and HISS are single points at those structures, at 510 eV. DD-PBE0 has 1/ε∞ = 0.252 of exact exchange, by the film's calculated ε∞, and HISS is a double range-separated hybrid. An even number of electrons was relaxed without spin, and then tested for a lower magnetic state in r²SCAN, but in the hybrids only at saddles with a narrow gap. \"HSE06, relaxed\" is no single point, but has each structure converged again in HSE06. At each charge DFT relaxed starting structures about the site, and for a full shell that stayed there a learned potential proposed more. The lowest form at the site was taken, which needn't be the lowest in the cell. Where hops were searched, it then settled, step by step, into any lower minimum that it reaches with its electrons kept, either over less than 0.2 eV or, if that minimum is no hop away, by a way no higher than its lowest hop. Values are for the settled form unless they say otherwise. A vacancy lies at that O site of the perfect film which is left over when all O are matched to those by the least movement, so it can move while trapped electrons stay on some of the same metals. An ionised one often settles at another site, and its main level then includes that move. Annealing, which wasn't done, would let an ionised one find lower sites and the glass close up further about it, and so raise its levels. Where no other start held two electrons, some moved metals or an O by 1 to 3 Å to make room for them, and how fast such a form arises is unknown. A formation energy has the Fermi level at the conduction edge, counts O from ½O₂ and H from ½H₂ at rest, and has Kumagai and Oba's correction for a charge's images. A level (q/q′) is the Fermi level at which those charges tie. Levels are counted from the same method's conduction edge in the perfect cell, with its atoms at rest, so a negative one is in the gap and a positive one in the band. That edge is at Γ, from a 2×2×2 mesh. Electrons that spread over more than a quarter of the atoms are the band's, and give no value. Atoms' shares and charges, lengths and harmonic wavenumbers are r²SCAN's. A free energy adds the ideal gas and three modes for each atom that comes or goes, and no other change in the film's vibrations or edges. To see whether the glass itself had relaxed, each full shell's form was undone, with any missing O put back in the best of up to 25 holes. A form one hop away wasn't, and may include such a gain. It's the end of one of the lowest few hops, and others may end lower. A metal counts as bonded to O and to H within 2.65 and 2.45 Å for In and 2.15 and 1.95 Å for Si. A bond to O is broken or made if it passes that by 0.15 Å on both sides. Coordinates are in Å from the O, the vacant site, the H or the middle of two H.", "film's_making": "The film is modelled by 6 cubic and periodic cells of 152 atoms, with no surface and no hydrogen of their own. They're fully oxidised (In at +3, Si at +4), so no cation dopes them, and they have no carriers. A learned potential cooled each from a melt, at 30 K/ps from 1,900 to 700 K, at no pressure. Its cations began mixed at random, and cells so small can't show whether they would separate. 1 more of this film's cells was dropped for beginning to crystallise. r²SCAN relaxed the cells to zero pressure, though a cube keeps a shear stress, mostly of 1 to 2 GPa, and aged them: it put a vacancy (neutral, and +2) or a proton at each O, or a hydride beside each metal atom, relaxed, undid that and relaxed again, and kept forms that were over 0.04 eV lower with no O–O or metal–metal bond. A wider search can still find lower ones. A sputtered or ALD film isn't made so, and its structure may differ.", "known_errors": "A random sample of defects was repeated, across some tens of amorphous oxides of In or Sn with various other cations. At the same structures, 34 r²SCAN levels differed in VASP by 0.03 eV, and 70 formation energies by 0.05 (root mean squares; 2 and 4% of the gap). From each method's conduction edge, 136 levels lay on average 0.53 eV higher in r²SCAN than in the RPA with G₀W₀'s edge, and 0.38 higher in HSE06 (20 and 14% of G₀W₀'s gap). DD-PBE0's and HISS's differed from the RPA's by 2 and 4% of it (root mean squares), though their gaps are 19 and 23% wider. None of those was a one-electron level, or that of a hydroxyl's own search. The following tests are of the same methods in amorphous In–Ga–Zn oxides, and not in this film. At 34 sites r²SCAN's search was repeated with twice the effort and another seed. Of their 60 forms, 49 kept their energy within 0.05 eV. Seven came out lower, by up to 0.4 eV (about 30% of r²SCAN's gap), and four higher, by up to 0.75. Forms in five compositions were relaxed again in cells eight times as large, in r²SCAN at the lower cutoff and with no new search. Some bare vacancies then gave their electrons to the band, and fell by 0.4 to 1.5 eV (30% of r²SCAN's gap or more), so the small cell can hold forms that a film wouldn't. They were all three neutral ones whose filled level lay within 0.3 eV of the conduction edge, three of 13 from there to 0.7, and seven of nine at +1 within 0.6, but none of 13 deeper forms. With electrons kept at the defect, 39 levels moved by 0.05 eV (root mean square; 4% of that gap), and 81 formation energies by 0.06, but 20 others, in which more than five atoms move over 0.5 Å, by 0.18 (15%). Where the ionised vacancy barely stays at its site, how far it settles depends on the search. ", "lab_check": "Nothing that this method gives for defects in this film has been checked against measurements. Against six measured amorphous oxides with Sn or Mg, HSE06's gaps were on average 31% too narrow, and HISS's and DD-PBE0's 12 and 15% off (root mean squares). What follows is of the same method in oxides of In, Ga and Zn alone. We found no measured thermodynamic level or formation energy of this defect in an amorphous film, so those and their trends with composition are unchecked. In crystalline ZnO, each method makes the vacancy deep, with no stable +1 charge, as is observed. Its filled level's depth there was 32% (1.0 eV) less than its absorption peak's energy in HSE06, which misses our bar of 0.8 eV, and 9 to 11% less in DD-PBE0 and HISS. With no bar set, 53 neutral vacancies' filled levels in amorphous InGaZnO₄ were compared with the mean optical depths of states in two sorts of transistor, which were put down to vacancies only by comparison with DFT. On average HSE06's were 17 and 31% too shallow, DD-PBE0's 36 and 13% too deep, and HISS's within 15%. HSE06's gap of amorphous InGaZnO₄ is 21% under measured ones, and DD-PBE0's and HISS's are 8 to 9% over.", "cell": {"atoms": "In56 Si4 O92", "side_Å": 12.67, "film's_density_g/cm³": 6.66}, "site": "cell 5, site 80 (In4), an O that was chosen at random, apart from its cell's others", "that_O_in_the_perfect_film": {"its_metals_(and_how_many_O_each_has)": "In at 2.08 Å (5 O), In at 2.16 Å (6 O), In at 2.21 Å (5 O), In at 2.31 Å (6 O)", "Bader_charge_e": -1.29, "electron's_potential_energy_over_the_mean_at_O_eV": -0.11, "atoms_within_3.5_Å_xyz": "O 0.00 0.00 0.00; In 0.33 -2.05 -0.13; In -1.55 0.68 1.33; In 0.11 1.31 -1.78; In 1.92 0.34 1.23; O 0.22 1.77 2.00; O 2.20 1.83 -0.18; O 2.46 -1.63 0.36; O -0.18 -2.21 -2.08; O -1.92 0.76 -2.23; O -3.06 -0.31 0.12; O -1.43 -0.97 2.65; O 1.84 0.53 -2.58; O -0.40 3.21 -0.74; O -1.86 -2.84 0.00"}, "cell's_gap_eV": {"r²SCAN": 1.08, "HSE06": 2.08, "DD-PBE0": 2.79, "HISS": 3.02, "HSE06, relaxed": 2.14}, "calculated_static_permittivity_in_the_correction": 15.2, "charges": [{"charge": "+2", "starting_structures": "27, of which 7 went to another place or bonding", "has_settled_at_another_O_site": {"its_metals_(and_how_many_O_each_has)": "In at 2.13 Å (5 O), In at 2.19 Å (6 O), In at 2.21 Å (6 O), In at 2.35 Å (6 O)", "Bader_charge_e": -1.29, "electron's_potential_energy_over_the_mean_at_O_eV": 0.38}, "from_the_chosen_site_Å": 2.68, "film's_change": {"furthest_move": "O by 2.42 Å", "move_over_0.5_Å": "3 O and 1 Si", "bonds_broken": "5 In–O and 1 Si–O", "bonds_made": "3 In–O"}, "atoms_within_3.5_Å_xyz": "O -0.66 2.12 -0.10; O 1.97 -0.12 1.19; In -1.00 1.09 1.86; O -0.30 -1.58 -1.77; In 1.94 -1.44 -0.62; In -2.06 -1.25 -0.68; In 1.05 1.71 -1.50; O -2.57 -0.11 1.07; O 2.04 0.00 -2.08; O 1.07 -2.64 0.82; O -0.66 -0.71 2.93; O 0.69 2.24 2.13; O -0.54 1.42 -2.81; In 1.19 -1.55 2.60; In -2.13 2.25 -1.57", "formation_energy_eV": {"r²SCAN": 2.02, "HSE06": 2.02, "DD-PBE0": 2.65, "HISS": 2.98, "HSE06, relaxed": 2.09}, "of_which_the_images'_correction_in_r²SCAN_eV": 0.39, "a_lower_form_one_hop_away": {"hop": "the vacancy moves", "barrier_in_r²SCAN_eV": 0.51, "formation_energy_eV": {"r²SCAN": 1.61, "HSE06": 1.7, "DD-PBE0": 2.34, "HISS": 2.72, "HSE06, relaxed": 1.76}}, "formation_energy_at_the_chosen_site,_before_it_settles_eV": {"r²SCAN": 2.9, "HSE06": 2.95, "DD-PBE0": 3.6, "HISS": 3.99, "HSE06, relaxed": 3.01}}, {"charge": "+1", "starting_structures": "3, of which 1 gave electrons to the conduction band", "trapped_electrons": {"of_the_highest_filled_level": "In with 4 O has 26% (and gains 0.43 e), In with 5 O has 7% (and gains 0.14 e)", "closest_of_those_metals": "In–In at 3.50 Å, against 3.62 in the perfect film"}, "film's_change": {"furthest_move": "Si by 0.43 Å", "bonds_broken": "1 Si–O"}, "trapped_electrons'_Kohn–Sham_level_eV": {"r²SCAN": -0.27, "HSE06": -0.69, "DD-PBE0": -1.34, "HISS": -1.2, "HSE06, relaxed": -0.73}, "formation_energy_eV": {"r²SCAN": 3.54, "HSE06": 3.49, "DD-PBE0": 3.82, "HISS": 4.24, "HSE06, relaxed": 3.51}, "of_which_the_images'_correction_in_r²SCAN_eV": 0.1}, {"charge": "0", "starting_structures": "35, of which 9 gave electrons to the conduction band", "trapped_electrons": {"of_the_highest_filled_level": "In with 4 O has 25% (and gains 0.75 e), In with 5 O has 9% (and gains 0.27 e)", "closest_of_those_metals": "In–In at 3.10 Å, against 3.62 in the perfect film"}, "film's_change": {"furthest_move": "In by 0.44 Å", "bonds_broken": "1 Si–O"}, "atoms_within_3.5_Å_xyz": "In 0.23 -1.64 0.02; In -1.51 0.58 1.31; In 0.15 1.47 -1.99; In 2.09 0.40 1.33; O 0.27 1.69 1.88; O 2.08 1.75 -0.27; O 2.50 -1.53 0.39; O -0.18 -2.27 -1.91; O -1.86 0.78 -2.22; O -3.09 -0.33 0.11; O 1.82 0.49 -2.61; O -1.46 -1.04 2.70; O -0.43 3.22 -0.82; O -1.98 -2.88 0.03", "trapped_electrons'_Kohn–Sham_level_eV": {"r²SCAN": -0.26, "HSE06": -0.71, "DD-PBE0": -1.36, "HISS": -1.15, "HSE06, relaxed": -0.81}, "formation_energy_eV": {"r²SCAN": 3.62, "HSE06": 3.38, "DD-PBE0": 3.41, "HISS": 3.82, "HSE06, relaxed": 3.36}}], "level_(+2/0)_from_the_conduction_edge_eV": {"r²SCAN": 0.8, "HSE06": 0.68, "DD-PBE0": 0.38, "HISS": 0.42, "HSE06, relaxed": 0.64}, "that_level_with_the_lower_forms_one_hop_away_eV": {"r²SCAN": 1.0, "HSE06": 0.84, "DD-PBE0": 0.53, "HISS": 0.55, "HSE06, relaxed": 0.8}, "stable_charge_at_the_conduction_edge,_before_any_hop": {"r²SCAN": "+2", "HSE06": "+2", "DD-PBE0": "+2", "HISS": "+2", "HSE06, relaxed": "+2"}, "those_methods_agree_on_it": true, "levels_with_every_charge_at_the_chosen_site_eV": {"(+2/0)": {"r²SCAN": 0.36, "HSE06": 0.21, "DD-PBE0": -0.1, "HISS": -0.09, "HSE06, relaxed": 0.18}, "(+2/+1)": {"r²SCAN": 0.64, "HSE06": 0.53, "DD-PBE0": 0.23, "HISS": 0.26, "HSE06, relaxed": 0.5}, "(+1/0)": {"r²SCAN": 0.08, "HSE06": -0.1, "DD-PBE0": -0.42, "HISS": -0.43, "HSE06, relaxed": -0.15}}, "correlation_energy_U_there,_the_second_electron's_level_less_the_first's_eV": {"r²SCAN": -0.57, "HSE06": -0.64, "DD-PBE0": -0.64, "HISS": -0.68, "HSE06, relaxed": -0.65}, "notes": ["At charge +2, the film doesn't go back once the defect is undone, but in r²SCAN stays 0.12 eV over where it began.", "At charge +1, in r²SCAN, the highest filled level lies over the conduction edge or within 0.6 eV of it, so in a larger cell the band may take its electrons.", "At charge 0, in r²SCAN, the highest filled level lies over the conduction edge or within 0.3 eV of it, so in a larger cell the band may take its electrons."], "note_on_the_runs": "A run of rough relaxations has up to four, with the time of all and the steps of the longest.", "run_times": ["rough r²SCAN relaxations of a search, in our DFT code, 36 runs (151 to 152 atoms): 54 to 2,190 s each on 4 vCPUs (AMD EPYC, Intel Xeon).", "relaxations with a learned potential, and not DFT, 2 runs (151 atoms): 5 to 10 s each on one shared H100.", "r²SCAN relaxation and single point, in our DFT code, 7 runs (151 to 152 atoms): 192 to 248 s each on 8 vCPUs (AMD EPYC, Intel Xeon).", "single points in HSE06, DD-PBE0, HISS, with the search for lower states, in our DFT code, 5 runs (151 to 152 atoms): 701 to 3,266 s each on 16 vCPUs (AMD EPYC, Intel Xeon).", "HSE06 relaxation and single point, in our DFT code, 5 runs (151 to 152 atoms): 321 to 1,506 s each on 16 vCPUs (AMD EPYC).", "the molecule O₂ in each method, in our DFT code (2 atoms): 72 s on one H200.", "r²SCAN force constants by finite differences, in our DFT code (152 atoms): 238 s on 8 vCPUs (Intel Xeon).", "single points in r²SCAN, HSE06, DD-PBE0, HISS, with the search for lower states, in our DFT code (152 atoms): 107 s on one H100.", "single points in HSE06, with the search for lower states, in our DFT code (152 atoms): 35 s on one H100."]}